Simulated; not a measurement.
{"material": "amorphous Zr₅₀Bi₄₀Nb₁₀ oxide", "nominal_atomic_percent": {"Bi": 14.04, "Nb": 3.51, "O": 64.91, "Zr": 17.54}, "how_its_cells_were_made": "The learned potential PET-MAD-S 1.6 cooled 6 melts of about 101 atoms (starting temperature 3600 to 4400 K) at 80 to 97 K/ps, with its pressure corrected to DFT's, to 45% of their starting temperature, and then to 300 K in a few ps. VASP, in r²SCAN+rVV10 without spin, then relaxed each glass's atoms and volume at 0 K. Springs kept the hot anions from pairing. So fast a quench leaves more disorder than a real glass has, and the composition may really crystallise or unmix.", "cell": "Number 6 of 6. One cell's values scatter about the glass's.", "atoms_in_the_cell": {"Bi": 15, "Nb": 3, "O": 66, "Zr": 18}, "structure": {"method": "A learned potential's quench, last relaxed in r²SCAN+rVV10 by our DFT code.", "cubic_cell_side_angstrom": 11.472, "positions_angstrom": {"Bi": [[8.38, 1.6, 4.76], [11.37, 9.93, 7.38], [5.99, 8.47, 4.58], [7.33, 4.67, 10.91], [7.27, 8.08, 10.41], [3.63, 2.6, 0.72], [8.26, 5.59, 3.63], [11.24, 0.22, 2.24], [7.89, 10.8, 1.77], [2.39, 6.91, 2.89], [4.45, 3.71, 4.25], [8.6, 1.61, 10.28], [2.57, 4.57, 7.13], [0.25, 3.56, 10.71], [5.7, 2.34, 7.45]], "Nb": [[8.53, 4.58, 7.49], [5.07, 6.13, 1.4], [1.85, 0.27, 10.62]], "O": [[10.47, 1.89, 3.52], [4.33, 7.2, 9.32], [9.12, 3.44, 11.4], [8.26, 3.4, 3.58], [2.03, 1.24, 0.81], [0.52, 7.3, 1.75], [9.11, 1.13, 1.03], [8.44, 6.54, 11.29], [2.48, 9.0, 2.09], [0.68, 10.48, 11.47], [4.16, 4.73, 8.6], [1.26, 6.51, 5.94], [6.52, 8.02, 7.15], [7.04, 0.24, 8.88], [4.78, 0.37, 7.82], [1.23, 8.38, 7.98], [10.96, 8.12, 10.9], [3.98, 9.14, 7.3], [9.42, 10.74, 3.32], [1.57, 5.48, 8.87], [1.18, 1.57, 6.44], [2.38, 3.62, 4.43], [3.85, 6.37, 6.45], [5.93, 10.39, 5.48], [7.14, 0.8, 3.1], [1.93, 7.63, 10.16], [2.33, 4.0, 11.15], [9.24, 8.25, 1.96], [4.89, 5.15, 11.26], [8.18, 10.07, 7.23], [5.74, 10.82, 0.5], [4.02, 4.93, 2.52], [5.38, 9.73, 9.45], [6.6, 4.8, 6.99], [10.38, 5.3, 7.91], [4.52, 2.05, 3.08], [10.28, 6.67, 4.06], [8.83, 3.15, 6.5], [10.52, 8.75, 5.84], [1.62, 10.2, 6.06], [4.63, 7.61, 2.64], [3.7, 2.51, 6.81], [8.14, 8.45, 4.7], [6.19, 1.78, 5.44], [3.88, 10.94, 2.69], [6.12, 9.8, 2.91], [6.98, 6.31, 9.24], [0.35, 9.74, 3.39], [3.74, 1.27, 10.39], [11.15, 5.63, 10.86], [3.58, 0.12, 5.15], [11.15, 4.06, 5.17], [1.36, 0.76, 3.61], [6.63, 1.87, 10.92], [6.72, 5.51, 1.94], [0.03, 3.12, 1.3], [9.52, 5.13, 2.0], [3.09, 8.57, 4.53], [0.64, 1.28, 9.8], [8.08, 3.64, 9.09], [8.75, 6.13, 6.2], [3.22, 9.8, 11.19], [2.36, 10.9, 8.81], [9.99, 8.01, 8.29], [3.05, 6.75, 0.76], [5.76, 7.85, 0.39]], "Zr": [[8.62, 8.22, 6.76], [5.29, 0.3, 3.93], [10.05, 8.78, 3.74], [3.1, 5.79, 10.28], [5.51, 0.27, 10.22], [1.35, 8.6, 0.36], [2.83, 0.47, 6.94], [5.43, 6.27, 7.81], [10.19, 6.8, 0.9], [10.89, 5.85, 5.8], [6.19, 10.22, 7.54], [9.63, 3.05, 1.9], [4.52, 9.43, 1.43], [2.55, 8.07, 6.33], [11.45, 6.91, 9.25], [0.81, 2.44, 4.71], [3.4, 9.02, 9.25], [2.27, 10.39, 3.9]]}}, "density": {"method": "The volume that VASP's r²SCAN+rVV10 gave after the learned potential's quench.", "known_error": "It was 4% from the measured density (root mean square) in 45 oxide glasses and dense films.", "g_per_cm3": 6.72}, "thermal_conductivity": {"method": "Calculated by the harmonic theory of Allen and Feldman, in r²SCAN+rVV10 without spin, by our plane-wave PAW DFT code. That relaxed the cell's atoms again at its volume, to 0.003 eV/Å, and found its force constants by perturbation theory, at 500 eV and Γ. They were interpolated to 4×4×4 wavevectors, with the long-ranged forces of the Born charges. A mode's diffusivity sums its couplings to the others by the heat flux, and we gave that sum's delta function a Gaussian's standard deviation of 0.96 meV, which is four spacings of the lower half of the modes. The modes have Bose–Einstein statistics, and the structure is frozen at every temperature. Anharmonicity, the long free paths of sound waves, any electrons' heat and a film's interfaces are left out.", "known_error": "It usually reads low, and it failed its check on films. For about 55 bulk oxide glasses at room temperature, it gave a median 0.8 of the measured value, and 0.65 to 1.1 for eight in ten. About a quarter of those were measured as diffusivities, which we multiplied by our own heat capacities. For 19 oxide and nitride films the median was 0.8 too, but that range was 0.5 to 1.6, and it predicted the changes between one laboratory's films no better than assuming none. In–Zn and In–Ga–Zn oxides read 0.45 to 0.75, and no oxide of Hf or Zr could be checked. Other temperatures are nearly unchecked, and the cold values can be much lower still, as Si₃N₄'s was at 100 K.", "at_300_k_w_per_m_k": 0.66, "along_x_y_and_z_at_300_k_w_per_m_k": [0.691, 0.634, 0.656], "by_temperature_w_per_m_k": {"100 K": 0.324, "150 K": 0.452, "200 K": 0.546, "250 K": 0.613, "300 K": 0.66, "400 K": 0.718, "500 K": 0.75, "600 K": 0.769}}, "dielectric_response": {"method": "Perturbation theory in r²SCAN+rVV10 by our DFT code, on a shifted 2×2×2 mesh, with the ions' part from the harmonic modes at Γ. One soft mode can dominate that part in a cell.", "known_error": "These weren't themselves checked against measurements. In 356 oxide cells both constants were a median 2% above those of a method in VASP, whose static constant erred by about 25% against measured oxides. That one was 1.6 to 1.8 times too high for five of nine films with much La or Zr, and only 0.4 to 0.6 of the four highest measured constants, those of Nb₂O₅, SrTa₂O₆, LaLuO₃ and a bismuth borate.", "electronic_dielectric_constant": 4.82, "static_dielectric_constant": 25.8, "mean_born_charges_e": {"Bi": 4.07, "Nb": 5.62, "O": -2.61, "Zr": 5.24}}, "run_times": ["r²SCAN+rVV10 relaxation, perturbation theory with a field and Allen–Feldman sums in our DFT code (102 atoms): 832 s on 16 vCPUs (AMD EPYC)."]}